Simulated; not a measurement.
{"formula": "Li3Ca2OsO6", "space_group": "C2/m", "property": "band gap", "method": {"name": "HSE06, without phonons or spin–orbit coupling", "program": "our DFT code", "known_error": "In our one test on a magnet of a 4d or 5d metal HSE06's gap was about 2 eV wider than the measured one, and in 44 magnetic insulators of 3d metals it missed by 0.7 eV on average."}, "notes": ["Whether the gap is direct is judged in the zone of the magnetic cell, which is twice as large as the crystal's primitive cell and folds its bands.", "Excitations within a partly filled d shell can absorb light far below this gap.", "Spin–orbit coupling, which is left out, may change this gap.", "The remaining notes are on the crystal's structure and ground state.", "The magnetic orders were compared without spin–orbit coupling, which is strong on Os, and can change which is lowest.", "r²SCAN can choose the wrong magnetic order, or give one to a crystal that really has none."], "structure": {"cell": {"a": 5.492, "b": 9.949, "c": 5.188, "beta": 108.16}, "sites": [["Li", "2a", 0, 0, 0], ["Li", "4g", 0, 0.3749, 0], ["Ca", "4h", 0, 0.1698, 0.5], ["Os", "2d", 0, 0.5, 0.5], ["O", "4i", 0.2711, 0, 0.7328], ["O", "8j", 0.212, 0.3587, 0.738]], "relaxed_in": "r²SCAN", "starting_structure": "a calculated one from the Alexandria database"}, "values": {"band_gap_eV": 2.96, "gap_type": "indirect", "least_direct_gap_eV": 2.99, "band_gap_with_spin_orbit_eV": null}, "ground_state": {"method": "r²SCAN", "program": "our DFT code", "energy_above_hull_meV_per_atom": 30, "band_gap_eV": 1.68, "band_gap_with_spin_orbit_eV": 1.45, "magnetic_order": "antiferromagnetic"}, "repeats": [{"of": "relaxation and ground state", "report": ["Where the record gives no value, any figure that this repeat has for it isn't a value either.", "VASP relaxed Li₃Ca₂OsO₆ again in r²SCAN, from our DFT code's structure but with its own starting spins, with VASP's own PAW files and energies of the elements. Our DFT code's values are in brackets.", "It has space group C2/m, with a = 5.491 Å (5.492 Å), b = 9.945 Å (9.949 Å), c = 5.190 Å (5.188 Å), β = 108.08° (108.16°), and no atom shifted by more than 0.004 Å within the cell.", "Formation energy: −2.260 eV per atom (−2.247).", "Volume: 11.23 Å³ per atom (11.22).", "Gap in HSE06: 2.64 eV (2.96).", "Gap in r²SCAN: 1.42 eV (1.68).", "Net moment: 3.00 μB per formula unit (0.00).", "Largest site moment: 1.43 μB (1.42).", "Magnetism: undecided, since the lowest states are too close to rank with confidence. One has opposed spins and no net moment, and the results here are for another, which is ferromagnetic, with a net moment of 3.00 μB per formula unit (μ₀M = 0.260 T). The moments within atomic spheres, whose radii are about 0.4 of each atom's shortest bond and so grow with it, are Os 1.43, O1 0.12, O2 0.13 μB.", "No state is clearly lower than this one, of those found from seven collinear starts. On the structure relaxed from parallel spins, rougher runs with fewer k-points give the states these energies in meV per Os, by the share of Os–Os pairs that are opposed: none at 5.19 Å, none at 5.49 Å and all at 5.68 Å, −6.1; all at 5.19 Å, none at 5.49 Å and none at 5.68 Å, −4.2; all at 5.19 Å, none at 5.49 Å and all at 5.68 Å, −2.0; none at 5.19 Å, all at 5.49 Å and half at 5.68 Å, −0.7; parallel, 0. With the full k-points, and relaxed only where that promised a gain, the best other state lies 2.0 meV per Os lower. That is within these runs' error, and here parallel spins are shown. The list leaves out further states, from +2.3 up."], "run_times": {"this_calculation": ["The learned potential PET-OMat, finite-difference Hessian to precondition DFT's relaxation (12 atoms): 11 s on 4 vCPUs (Intel Xeon)."]}}], "notes_on_the_results": {"notes": ["HSE06 with spin–orbit coupling isn't set up here for magnets. The change that the coupling makes in r²SCAN would leave a gap of 2.74 eV, but what it does to this partly filled shell there needn't hold in HSE06."]}, "run_times": {"this_property": ["Our DFT code, HSE06 single point with band energies (24 atoms, 36 k-points, bands at 7 k-points, spin-polarised): 94 s on 16 vCPUs (Intel Xeon)."]}}